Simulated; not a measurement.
{"formula": "C15H15N3OS", "space_group": "P-1", "property": "Bader charges", "method": {"name": "r²SCAN+rVV10, with Bader's analysis of the density", "program": "our DFT code", "known_error": "In our tests on over 100 crystals, our DFT code's and VASP's mean charges of an element differed by 0.01 e in the median, and by about 0.3 e at most, in perchlorates, where our DFT code's match a calculation with all the electrons."}, "notes": ["Sites are numbered by element in the order of the structure's list, and are given only where an element's atoms differ by 0.05 e or more.", "A Bader charge is not an oxidation state: in a salt it's usually smaller, and in an alloy it also counts how the atoms share the space.", "Our own script averages the atoms' charges, and gives any maximum of the density on a bond between two like atoms of a non-metal or metalloid to those atoms.", "The remaining notes are on the crystal's structure and ground state.", "In a crystal of molecules, the gap in r²SCAN+rVV10 was typically 35 to 45% narrower than by G₀W₀ in our tests."], "structure": {"cell": {"a": 5.483, "b": 10.448, "c": 12.047, "alpha": 72.72, "beta": 86.05, "gamma": 86.81}, "sites": [["C", "2i", 0.0048, 0.4492, 0.1547], ["C", "2i", 0.0545, 0.6557, 0.2538], ["C", "2i", 0.1332, 0.4345, 0.7064], ["C", "2i", 0.1591, 0.5365, 0.7558], ["C", "2i", 0.1895, 0.5391, 0.1141], ["C", "2i", 0.2192, 0.6456, 0.1602], ["C", "2i", 0.2656, 0.8321, 0.5205], ["C", "2i", 0.2674, 0.9058, 0.599], ["C", "2i", 0.3078, 0.9967, 0.8183], ["C", "2i", 0.3356, 0.1941, 0.3434], ["C", "2i", 0.3383, 0.2667, 0.4232], ["C", "2i", 0.4157, 0.7389, 0.1137], ["C", "2i", 0.4287, 0.2694, 0.9909], ["C", "2i", 0.4625, 0.7463, 0.5085], ["C", "2i", 0.4672, 0.8923, 0.6676], ["H", "2i", 0.0124, 0.6324, 0.8822], ["H", "2i", 0.1096, 0.8412, 0.4679], ["H", "2i", 0.1173, 0.9749, 0.6065], ["H", "2i", 0.2157, 0.8033, 0.2682], ["H", "2i", 0.1804, 0.2033, 0.29], ["H", "2i", 0.1841, 0.3338, 0.4308], ["H", "2i", 0.2271, 0.1045, 0.9308], ["H", "2i", 0.2565, 0.4225, 0.6355], ["H", "2i", 0.306, 0.6056, 0.7242], ["H", "2i", 0.2614, 0.3304, 0.9648], ["H", "2i", 0.3144, 0.5266, 0.0443], ["H", "2i", 0.3465, 0.9977, 0.2505], ["H", "2i", 0.3751, 0.1699, 0.0434], ["H", "2i", 0.4578, 0.6901, 0.4463], ["H", "2i", 0.4749, 0.6886, 0.953], ["O", "2i", 0.0716, 0.751, 0.3067], ["N", "2i", 0.3561, 0.0911, 0.8699], ["N", "2i", 0.4523, 0.8265, 0.1679], ["N", "2i", 0.4833, 0.9722, 0.7428], ["S", "2i", 0.0463, 0.9137, 0.8588]], "relaxed_in": "r²SCAN+rVV10", "starting_structure": "a measured one from the Crystallography Open Database"}, "values": {"mean_charges_e": {"C": 0.14, "H": 0.15, "O": -1.21, "N": -1.0, "S": -0.07}, "charges_of_unlike_sites_e": {"C1": -0.03, "C2": 0.57, "C3": -0.02, "C4": -0.04, "C5": -0.05, "C6": -0.01, "C7": -0.03, "C8": 0.0, "C9": 0.8, "C10": -0.03, "C11": -0.04, "C12": 0.65, "C13": -0.04, "C14": -0.04, "C15": 0.36, "H1": 0.06, "H2": 0.06, "H3": 0.06, "H4": 0.62, "H5": 0.08, "H6": 0.06, "H7": 0.47, "H8": 0.05, "H9": 0.08, "H10": 0.07, "H11": 0.04, "H12": 0.45, "H13": 0.03, "H14": 0.04, "H15": 0.05, "N1": -0.86, "N2": -0.83, "N3": -1.32}, "mean_basin_volumes_Å3": {"C": 10.3, "H": 5.5, "O": 17.0, "N": 12.7, "S": 29.8}}, "ground_state": {"method": "r²SCAN+rVV10", "program": "our DFT code", "energy_above_hull_meV_per_atom": 207, "magnetic_order": "none"}, "notes_on_the_results": {"notes": ["The basins leave out 2% of the cell, where the density is under 0.001 electrons per bohr³."]}, "run_times": {"this_property": ["Our DFT code, r²SCAN+rVV10 single point with Bader charges (70 atoms, 63 k-points): 60 s on 16 vCPUs (Intel Xeon)."]}}